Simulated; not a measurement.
{"formula": "RbCdAuS2", "space_group": "Pcca", "property": "dielectric response", "method": {"name": "r²SCAN perturbation theory for the field, and r²SCAN+rVV10 finite displacements for the vibrations, at 0 K", "program": "dft", "known_error": "In our tests against measurements, in r²SCAN, electronic permittivities under 5, in transition metals' compounds, were typically 10% off (4 crystals), and static ones under 20 were 4% off (85, mostly measured at room temperature)."}, "notes": ["The indices and the reflectance, at normal incidence, hold well below the gap and above the vibrations, and the polarisability is by Clausius and Mossotti's relation. A single permittivity is a mean over directions, and the single index and the reflectance follow from the mean electronic permittivity. The principal indices are listed lowest first, and the birefringence is their spread.", "Tensors have x along a and y in the plane of a and b, and a Born tensor is that of the atom at its site's listed position, with a row for each direction of the field.", "The listed frequencies are harmonic, at Γ and transverse, with each degenerate set given once. Stability away from Γ wasn't calculated.", "The values leave out spin–orbit coupling.", "The remaining notes are on the crystal's structure and ground state.", "The gap in r²SCAN+rVV10 is typically 20 to 30% too narrow, by our tests."], "structure": {"cell": {"a": 13.787, "b": 5.622, "c": 6.868}, "sites": [["Rb", "4c", 0, 0.2866, 0.25], ["Cd", "4d", 0.25, 0, 0.0903], ["Au", "4e", 0.25, 0.5, 0.3461], ["S", "8f", 0.1343, 0.2019, 0.8418]], "relaxed_in": "r²SCAN+rVV10", "starting_structure": "a measured one from the Crystallography Open Database"}, "values": {"static_permittivity": 8.77, "electronic_permittivity": 4.68, "ionic_permittivity": 4.1, "refractive_index": 2.16, "principal_refractive_indices": [1.998, 2.225, 2.256], "birefringence": 0.258, "reflectance_below_the_gap": 0.135, "electronic_polarisability_Å3_per_formula_unit": 17.5, "static_permittivity_tensor": [[7.44, 0, 0], [0, 9.81, 0], [0, 0, 9.08]], "electronic_permittivity_tensor": [[3.99, 0, 0], [0, 5.09, 0], [0, 0, 4.95]], "born_charges_e": [{"site": "Rb", "mean": 1.35, "tensor": [[1.68, 0, -0.06], [0, 1.27, 0], [-0.02, 0, 1.11]]}, {"site": "Cd", "mean": 2.0, "tensor": [[1.09, -0.02, 0], [0.01, 2.24, 0], [0, 0, 2.67]]}, {"site": "Au", "mean": 0.14, "tensor": [[0.15, -0.62, 0], [-1.02, 0.36, 0], [0, 0, -0.08]]}, {"site": "S", "mean": -1.75, "tensor": [[-1.46, -0.04, 0.05], [0.15, -1.93, -0.01], [0.06, -0.01, -1.86]]}], "infrared_active_frequencies_cm-1": [35, 48, 51, 52, 53, 64, 65, 69, 72, 73, 90, 94, 168, 202, 207, 213, 229, 244, 338, 340, 340], "permittivity_that_each_adds": [0.07, 0.51, 0.11, 0.01, 0.28, 0.11, 0.36, 0.01, 0.38, 0.17, 0.35, 0.0, 0.0, 0.85, 0.59, 0.0, 0.15, 0.01, 0.08, 0.07, 0.0], "other_optical_frequencies_cm-1": [23, 30, 36, 43, 44, 45, 45, 48, 59, 59, 63, 65, 68, 71, 75, 78, 78, 81, 81, 115, 116, 168, 200, 202, 213, 226, 227, 243, 245, 249, 252, 331, 334, 336, 341, 350], "highest_polar_longitudinal_frequency_cm-1": 349}, "ground_state": {"method": "r²SCAN+rVV10", "program": "dft", "energy_above_hull_meV_per_atom": 3, "magnetic_order": "none"}, "notes_on_the_results": {"notes": ["Of the 4.10 that the ions add to the mean permittivity, 0.85 comes from the vibration at 202 cm⁻¹ (kinetic energy 74% S and 25% Cd), 0.59 from that at 207 cm⁻¹ (87% S and 11% Cd) and 0.51 from that at 48 cm⁻¹ (70% Rb and 30% Au). The polar vibrations' mean frequency, weighted by what each adds and taken over inverse squares, is 78 cm⁻¹. That leaves out those under 48 cm⁻¹, which together add only 0.07.", "The lowest optical vibration's kinetic energy is 64% Au, 23% Cd and 12% S, and the highest one's 80% S and 19% Au.", "The structure's symmetry forbids piezoelectricity."]}, "run_times": {"this_property": ["r²SCAN+rVV10 finite-difference Γ-point phonons with their ground state (20 atoms, 36 k-points): 4.7 min on 16 vCPUs (Intel Xeon).", "r²SCAN DFPT permittivity and Born charges with their ground state (20 atoms, 36 k-points, further k-points of its own for the field's response): 49 s on 16 vCPUs (AMD EPYC).", "Together these used 87 vCPU-minutes."]}}